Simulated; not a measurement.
{"formula": "Bi3InSn2Se8", "space_group": "C2/m", "property": "refractive index and optical absorption", "method": {"name": "r²SCAN with spin–orbit coupling, by independent particles, with the shift that would give HSE06's gap without the coupling, and without excitons, local fields or phonons", "program": "dft"}, "notes": ["Optical spectrum by independent particles, in the DFT code with r²SCAN and spin–orbit coupling, on the structure that r²SCAN+rVV10 relaxed, without excitons, local fields or phonons. Each transition is smeared by 0.1 eV, which limits how well an onset is placed.", "The remaining notes are on the crystal's structure and ground state.", "Without spin–orbit coupling, the gap in r²SCAN+rVV10 of a compound of Pb, Bi or Po can be far wider than the real one, as it is in PbTe and Bi₂Te₃.", "With spin–orbit coupling a gap in r²SCAN+rVV10 is usually too narrow, so it needn't be nearer the real one than the gap without."], "caution": "Some of these results are doubtful; see the notes after them.", "structure": {"cell": {"a": 13.636, "b": 4.123, "c": 15.429, "beta": 114.09}, "sites": [["Bi", "2a", 0, 0, 0], ["Bi", "4i", 0.3495, 0, 0.1396], ["In", "2d", 0, 0.5, 0.5], ["Sn", "4i", 0.2819, 0, 0.6428], ["Se", "4i", 0.0028, 0, 0.1918], ["Se", "4i", 0.1184, 0, 0.4648], ["Se", "4i", 0.3354, 0, 0.9365], ["Se", "4i", 0.3397, 0, 0.3209]], "relaxed_in": "r²SCAN+rVV10", "starting_structure": "a calculated one from the Open Quantum Materials Database"}, "values": {"refractive_index_at_589_nm": null, "onset_of_direct_absorption_at_1_per_μm_eV": null}, "ground_state": {"method": "r²SCAN+rVV10", "program": "dft", "energy_above_hull_meV_per_atom": 8, "magnetic_order": "none"}, "notes_on_the_results": {"notes": ["Since the unshifted direct gap with the coupling is so narrow, none of the figures in these notes is given as a value.", "Every transition is moved up by 0.16 eV, which without the coupling would make the least direct gap 0.74 eV, as in HSE06. The coupling narrows r²SCAN's least direct gap by 0.48 eV, to 0.10 eV, which the shift makes 0.27 eV. It narrows r²SCAN's band gap by 0.47 eV, and the same change turns the 0.65 eV in HSE06 into 0.18 eV.", "Averaged over polarisations, absorption reaches 1 per μm (10⁴ cm⁻¹) at 0.41 eV, which is 0.24 eV above the band gap of 0.18 eV, and 10 per μm at 1.27 eV. At 589 nm (2.10 eV) it is 39 per μm.", "Some polarisation reaches 1 per μm at 0.36 eV, and at 0.48 eV all of them do, a spread of 0.12 eV. The first polarisation lies along a and the last at 40° from c, 74° apart.", "Up to 7 eV, the mean ε₂ has a peak of 19 at 2.7 eV.", "With the ions held, the mean permittivity is 19.40 in the static limit, for a long-wave index of 4.40 and a birefringence of 0.703. At 589 nm the mean refractive index is 4.43 (4.42 along b, 4.43 nearly perpendicular to the bc plane and 4.49 at 7° from c), with a birefringence of 0.066. That photon's energy lies above the direct gap, so the index there is the real part of a complex one, and can change fast with the wavelength. The mean index doesn't rise from 656 nm to 486, where it is 4.34 and 3.97, so it has no Abbe number.", "Sunlight (AM1.5G) offers 69.0 mA/cm² above the band gap of 0.18 eV, of which a film 500 nm thick on a mirror, with no reflection at its front, absorbs 66.4 by direct transitions. With only the radiative loss of a perfect absorber with that gap, the film's efficiency would be 0.9%.", "Without the coupling, by the same functional and shift, absorption would reach 1 per μm at 1.03 eV, which is 0.38 eV above its band gap of 0.65 eV; at 589 nm the absorption would be 30 per μm and the index 5.01; the film's efficiency would be 16.5%.", "The shift exceeds the unshifted direct gap with the coupling, so the strength of the absorption near the edge is uncertain. With the coupling the unshifted direct gap is under 0.15 eV. In this sum one k-point at so narrow a gap stands for its whole cell of the mesh, or is missed, so the absorption near the edge and the permittivity can be out several times over."], "on_the_method": {"known_error": "Our tests don't cover a spectrum that fails its checks."}}, "run_times": {"this_property": ["r²SCAN single point (14 atoms, 36 k-points): 12 s on 4 vCPUs (AMD EPYC).", "r²SCAN single point (14 atoms, 135 k-points): 10 s on 16 vCPUs (Intel Xeon).", "r²SCAN single point with band energies, 3 runs (14 atoms, 80 k-points): from 26 s (bands at 10 k-points) to 75 s (bands at 98 k-points) on 4 vCPUs (Intel Xeon), summing to 2.2 min.", "r²SCAN single point with band energies, 2 runs (14 atoms, 80 k-points): 10 s (bands at 20 k-points) and 15 s (bands at 10 k-points) on 16 vCPUs (AMD EPYC).", "HSE06 single point with band energies (14 atoms, 40 k-points, bands at 4 k-points): 55 s on 32 vCPUs (Intel Xeon).", "r²SCAN+SOC single point with band energies (14 atoms, 40 k-points, with a search for the band edges over many further k-points): 46 s on 16 vCPUs (AMD EPYC).", "r²SCAN+SOC ground state and band symmetries (14 atoms, 6×6×6 k-mesh): 5.4 min on 16 vCPUs (AMD EPYC).", "r²SCAN+SOC single point with independent-particle optics (14 atoms, 100 k-points, 800-point k-mesh for the optics, 142 empty bands): 42 min on 32 vCPUs (AMD EPYC).", "r²SCAN single point with independent-particle optics, 2 runs (14 atoms, 71 empty bands): 4.0 min (100 k-points, 800-point k-mesh for the optics) and 6.0 min (108 k-points) on 16 vCPUs (AMD EPYC).", "Together these used 28 vCPU-hours."]}}